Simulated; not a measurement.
{"formula": "La2O2(SO4)", "space_group": "C2/c", "property": "relaxed structure and ground state", "method": {"name": "HSEsol", "program": "dft", "in_general": "The crystal is relaxed with density functional theory in a plane-wave PAW code, using HSEsol, a hybrid of PBEsol with a quarter of exact exchange at short range, with spin. DFT starts from a learned potential's guess (PET-MAD or PET-OMat) where that lies near the starting structure, and from the starting structure too where the guess goes far. A few collinear magnetic orders are tried wherever a moment survives, and the relaxation keeps the starting symmetry unless such an order lowers it. All this is at 0 K, for perfectly ordered crystals, without zero-point energy, spin–orbit coupling, a Hubbard U or long-range dispersion forces. Here r²SCAN relaxes each crystal first and searches its magnetic orders. HSEsol then relaxes it again on a coarser k-mesh, and its energy is corrected to the usual mesh by the change that r²SCAN shows between the two. In HSE06, where we tested it, that leaves an error of about 2 meV per atom in an insulator, and up to 20 in a metal. Where both functionals give a crystal no moments and a gap of over 0.15 eV, and r²SCAN shows that the coarser mesh displaces its structure, that is corrected in the same way.", "caveats": ["HSEsol keeps HSE06's screening length, which HSE06's authors chose partly by its agreement with 13 solids' measured band gaps, and this crystal may have been among them."]}, "structure": {"cell": {"a": 14.282, "b": 4.243, "c": 8.296, "beta": 107.02}, "sites": [["La", "8f", 0.1672, 0.0059, 0.0836], ["S", "4e", 0, 0.4436, 0.25], ["O", "8f", 0.0009, 0.2396, 0.3946], ["O", "8f", 0.0888, 0.3632, 0.7932], ["O", "8f", 0.2473, 0.4872, 0.6236]], "relaxed_in": "HSEsol", "starting_structure": "a calculated one from the Materials Project", "before_relaxation": {"space_group": "C2/c", "cell": {"a": 14.371, "b": 4.28, "c": 8.373, "beta": 107.07}, "sites": [["La", "8f", 0.1673, 0.0059, 0.0836], ["S", "4e", 0, 0.442, 0.25], ["O", "8f", 0.0009, 0.2387, 0.3939], ["O", "8f", 0.0887, 0.3661, 0.7932], ["O", "8f", 0.2473, 0.4868, 0.6236]]}}, "values": {"volume_Å3_per_atom": 13.35, "density_g_per_cm3": 5.61, "formation_energy_eV_per_atom": -2.932, "band_gap_eV": 6.78, "least_direct_gap_eV": 6.99, "magnetic_order": "none"}, "notes_on_the_results": {"notes": ["Relaxed La₂O₂(SO₄): space group C2/c, 18 atoms in the primitive cell, 13.35 Å³ per atom, 5.61 g/cm³", "Neighbours: La has 8 O at 2.36 to 2.81 Å [1 more O at 3.38 Å]. S has 4 O (2 at 1.46 and 2 at 1.48 Å). O1 has 1 S at 1.48 Å and 2 La at 2.65 Å. O2 has 1 S at 1.46 Å and 2 La at 2.79 and 2.81 Å. O3 has 4 La (1 at 2.36, 2 at 2.38 and 1 at 2.41 Å). The shortest La–La distance is 3.70 Å.", "Formation energy: −2.932 eV per atom, from double hcp La (space group P6_3/mmc), orthorhombic S₈ (space group Fddd) and O₂ molecules.", "Magnetism: no moments.", "r²SCAN had relaxed the crystal to 13.77 Å³ per atom.", "Band gap (HSEsol): 6.78 eV, indirect, from a point near k = (0.55, 0.3, −0.4) to Γ. The least direct gap is 6.99 eV, at a point near k = (0.46, 0.34, −0.18). On this structure r²SCAN's gap is 5.39 eV, and its least direct gap is 5.61 eV. Here k is in the reciprocal axes of the conventional cell."]}, "run_times": {"this_calculation": ["r²SCAN single point, 2 runs (18 atoms): 12 s (36 k-points, spin-polarised) and 12 s (16 k-points) on 4 vCPUs.", "r²SCAN single point, 2 runs (18 atoms, 200 k-points): 8 s each on 16 vCPUs (AMD EPYC).", "r²SCAN relaxation (18 atoms, 36 k-points, 6 steps): 7 s on 16 vCPUs (AMD EPYC).", "HSEsol relaxation (18 atoms, 16 k-points, 7 steps): 3.3 min on 16 vCPUs (AMD EPYC).", "r²SCAN single point with band energies (18 atoms, 36 k-points, bands at 99 k-points): 12 s on 16 vCPUs (Intel Xeon).", "r²SCAN single point with band energies, 2 runs (18 atoms, 36 k-points): 11 s (bands at 20 k-points) and 20 s (bands at 15 k-points) on 4 vCPUs (AMD EPYC).", "HSEsol single point with band energies (18 atoms, 30 k-points, bands at 3 k-points): 49 s on 16 vCPUs (AMD EPYC).", "Together these used 78 vCPU-minutes."]}}